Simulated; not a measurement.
{"formula": "Cd3O2S", "space_group": "Cc", "property": "point defect", "of": {"defect": "O vacancy", "site": ["O", "4a", 0.4116, 0.2587, 0.6427]}, "method": {"name": "DD-RSH-CAM supercell at one k-point, with the atoms held where r²SCAN left them after a search in PBEsol, and corrected for its size", "program": "VASP 6.6.1, with our DFT code for the band gap and the permittivities, and pydefect 0.10.1 for the correction", "known_error": "Seven anion vacancies' levels were 0.2 eV from measured ones on average."}, "notes": ["Charges from +2 to 0 were calculated, in a supercell of 48 atoms whose images lie 9.9 Å apart. There, at one mean-value k-point, away from Γ, VASP relaxed eight defect structures with PBEsol, and then, with r²SCAN, the best at each charge that the defect held. A relaxation stops, often at its first step in the second functional, once it is predicted to gain under 4 meV more in the first or 8 meV in the second, and that gain is counted. One that runs out of steps may have up to 50 meV left. The size correction (after Kumagai and Oba) uses a static permittivity of 10.9 to 11.1 by axis, from our DFT code's perturbation theory with r²SCAN. That functional gives this crystal a direct gap of only 0.42 eV, so the permittivity is a rough one, from a coarse k-mesh that avoids the points of high symmetry. Of two sites it is on the one that is lowest at a charge of +2, by 0.18 eV in PBEsol. Its other charges were started only there, and on another site its levels may differ.", "The remaining notes are on the crystal's structure and ground state.", "The gap of an oxide of Zn, Cd, In or tetravalent Sn in r²SCAN is often half the real one."], "caution": "Some of these results are doubtful; see the notes after them.", "structure": {"cell": {"a": 6.493, "b": 11.371, "c": 6.449, "beta": 108.76}, "sites": [["Cd", "4a", 0, 0.0804, 0], ["Cd", "4a", 0.0561, 0.2263, 0.5059], ["Cd", "4a", 0.0568, 0.3956, 0.0427], ["O", "4a", 0.4116, 0.2587, 0.6427], ["O", "4a", 0.4101, 0.4185, 0.1387], ["S", "4a", 0.4112, 0.0903, 0.1324]], "relaxed_in": "r²SCAN", "starting_structure": "a calculated one from the Alexandria database"}, "values": {"host_band_gap_eV": 1.58, "stable_charges": [2, 1, 0], "further_charges_may_be_stable": true, "transition_levels": [{"charges": "+2/+1", "above_valence_band_eV": 1.53, "below_conduction_band_eV": 0.05, "kind": "shallow donor"}, {"charges": "+1/0", "above_valence_band_eV": 1.56, "below_conduction_band_eV": 0.01, "kind": "shallow donor"}]}, "ground_state": {"method": "r²SCAN", "program": "our DFT code", "energy_above_hull_meV_per_atom": 88, "magnetic_order": "none"}, "notes_on_the_results": {"notes": ["Those differ slightly, which adds to the error of any difference between the runs, and can by itself fail a check.", "VASP then ran DD-RSH-CAM on two of the defect's structures and on the perfect cell, with the atoms held. Those are the states that were stable in r²SCAN or might become so, and the hybrid hasn't tested any other charge. The valence-band top is the perfect cell's highest level, moved by r²SCAN's step from its k-point to the true top, and the gap of 1.6 eV is DD-RSH-CAM's by our DFT code. DD-RSH-CAM's share of exact exchange falls from 100% at short range to 15% at long range, which is the inverse of the crystal's electronic permittivity, and is half way between at 0.4 Å.", "As the Fermi level rises through the gap, the defect's charge goes from +2 to +1, then 0. (+2/+1) is shallow: no deeper state of its electron was found, and a hydrogen-like model with a calculated band mass of 0.11 free-electron masses binds it by roughly 0.052 eV. (+1/0) is shallow: no deeper state of its electron was found, and a hydrogen-like model with a calculated band mass of 0.11 free-electron masses binds it by roughly 0.013 eV. No negative state was found to be stable in the gap.", "Counting from the valence-band top, the study from r²SCAN's energies, in HSE06's gap of 1.1 eV, has (+2/0) at 1.08 eV. That puts (+2/0) 0.06 eV below HSE06's conduction-band bottom.", "At a charge of +2, its 4 nearest Cd (at first 2.19 to 2.23 Å away) move by 0.4 to 0.8 Å outwards.", "No run was made at a negative charge, since the search stops where PBEsol shows no level of the defect's own for more electrons, so such a state isn't ruled out.", "A shallow level's depth isn't the hybrid's own, since the model takes its mass and permittivity from the study in r²SCAN. In our tests on nine oxides of Zn, Cd or main-group metals, DD-RSH-CAM's gap was always wider than the measured one, by 0.7 eV on average. So this gap may be too wide, and levels may lie nearer one edge or both than is given."]}, "run_times": {"this_property": ["Our DFT code, r²SCAN DFPT permittivity and Born charges with their ground state (12 atoms, 192 k-points, further k-points of its own for the field's response): 2.9 min on 16 vCPUs (AMD EPYC).", "Our DFT code, RPA@r²SCAN dielectric matrix at one q-point with its ground state (12 atoms, 3 k-points, 940 empty bands, 150 eV screening cutoff): 32 s on 16 vCPUs (Intel Xeon).", "Our DFT code, DD-RSH-CAM single point (12 atoms, 80 k-points): 5.4 min on 16 vCPUs (Intel Xeon).", "Our DFT code, r²SCAN single point (12 atoms, 36 k-points): 7 s on 4 vCPUs (AMD EPYC 9R45).", "Our DFT code, HSE06 single point (12 atoms, 80 k-points): 84 s on 16 vCPUs (Intel Xeon).", "Our DFT code, r²SCAN single point with band energies (12 atoms, 100 k-points, bands at 4 k-points): 21 s on 4 vCPUs (Intel Xeon 6975P-C).", "Our DFT code, r²SCAN DFPT permittivity and Born charges with their ground state (12 atoms, 36 k-points): 15 min on 4 vCPUs (Intel Xeon Platinum 8488C).", "Our DFT code, r²SCAN DFPT Γ-point phonons with their ground state (12 atoms, 36 k-points): 75 min on 4 vCPUs (Intel Xeon 6975P-C).", "pydefect, finite-size charge corrections, 7 runs: 2 to 3 s each on 4 vCPUs, summing to 16 s.", "Its runs, timed or not, include those on the perfect crystal, and the semilocal search for the defect's structures."]}}